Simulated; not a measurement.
{"guest": "W", "face": "Al₃Sc(111)", "about": "W in place of Sc, from the face inwards. That bears on whether it gathers at the face of a growing film of Al3Sc, or is buried in it. The face was cut from the crystal with a = 4.09 Å, with Al and Sc outermost.", "method": "Plane-wave PAW DFT in VASP 6.6.1, with its usual datasets at 450 eV. rev-vdW-DF2 made the structures, from the proposals of the learned potential PET-MAD. RPBE, BEEF-vdW and r²SCAN+rVV10 are single points on those, with all lengths scaled to each one's own lattice. The face is an ideal one, in a small cell with no other defect, and energies are electronic unless they say otherwise. The slab is Al54Sc18, 12.0 Å thick with its lowest 24 atoms held, in a cell of 0.87 nm² by 25.3 Å. Its k-mesh is 2×2 shifted for structures and 4×4 shifted for energies, which are extrapolated from a Gaussian smearing of 0.2 eV, and have a dipole correction. The slab's runs have no spin, and each state was tested for a magnet from one start in rev-vdW-DF2. Against rev-vdW-DF2's, lengths are +1.1% in RPBE, +0.1% in BEEF-vdW, -0.3% in r²SCAN+rVV10. The guest is counted from solid W, and the atom that it replaces from solid Sc, which needn't be in equilibrium with this compound.", "search": "One Sc atom was replaced in each of 3 of its planes. At each site, PET-MAD relaxed 32 starts up to 1.5 Å off the site, and DFT the lowest one or two that stayed within 2.4 Å of it and left the other atoms on theirs. Any structure in which whole planes of the film had slid was set aside, even if lower, since these values are for the unfaulted film. The guest may be lower between the atoms, on top of the face, or where a neighbour has filled the site, none of which is sought here, and nor is any barrier.", "known_errors": ["Our check against measurements, mostly quoted ones, had only lone atoms in pure metals, with no halogen and only two on a lattice site. It added the interstitials' zero-point energies. For the deepest H's energy against the enthalpy of solution in the bulk, in 14 cases (H), rev-vdW-DF2 was off by a mean 0.11 eV (24% of their mean size), and by 21% in the changes between them, which met our mark. The first figure is 42% in RPBE, 52% in BEEF-vdW and 23% in r²SCAN+rVV10. For the face's state against the deepest, beside the enthalpy of segregation, in 15 cases (C, S, Si and H), rev-vdW-DF2 was off by a mean 0.29 eV (23% of their mean size), and by 56% in the changes between them, which missed our mark. The first figure is 25% in RPBE, 25% in BEEF-vdW and 30% in r²SCAN+rVV10. Those on a lattice site were off by 0.70 eV (50%) and 0.75 eV (79%), against measurements that we had marked beforehand as weak.", "In random samples, the differences between a case's states and tops moved by a mean 0.01 eV (1% of their mean size) and at most 0.10 eV, in 174 cases, with two more k-points each way in rev-vdW-DF2. Lone atoms' formation energies then moved by a mean 0.01 eV (1% of their mean size) and at most 0.14 eV, in 171 cases. The Bader charges' grid wasn't tested.", "Our DFT code, a second code with its own datasets, differed on the energies between states and tops by a mean 0.02 eV (1% of their mean size) and at most 0.14 eV, in 122 cases, and in r²SCAN+rVV10 by a mean 0.02 eV (1% of their mean size) and at most 0.15 eV, in 122 cases. It didn't repeat the formation energies.", "On lattice sites, a larger slab moved those differences in rev-vdW-DF2 by a mean 0.11 eV (13% of their mean size) and at most 0.53 eV, in 18 cases, and the formation energies by a mean 0.09 eV (5% of their mean size) and at most 0.59 eV, in 20 cases.", "Between the atoms, a larger slab moved those differences in rev-vdW-DF2 by a mean 0.08 eV (4% of their mean size) and at most 0.37 eV, in 9 cases, and the formation energies by a mean 0.05 eV (4% of their mean size) and at most 0.20 eV, in 9 cases.", "With three times the starts, on the same potential, 1 of 119 states and 1 of 15 tops were new or over 0.05 eV lower."], "sites": [{"site_under_the_outermost_atoms_Å": 0.2, "the_guest_lies": "in the site", "formation_energy_eV": {"rev-vdW-DF2": 1.27, "RPBE": 1.22, "BEEF-vdW": 1.18, "r²SCAN+rVV10": 1.24, "range": "0.09 eV, 7% of their mean size", "signs": "agree"}, "energy_over_that_at_4.9_Å_eV": {"rev-vdW-DF2": -0.78, "RPBE": -0.69, "BEEF-vdW": -0.73, "r²SCAN+rVV10": -0.83, "range": "0.14 eV, 18% of their mean size", "signs": "agree"}, "in_rev-vdW-DF2": {"move_off_the_site_Å": 0.31, "height_over_the_clean_face's_outermost_atoms_Å": -0.55, "nearest_neighbours_Å": {"Al": [2.62, 2.63, 2.63, 2.85, 2.85, 2.85, 2.85, 2.85, 2.85]}, "bader_charge_e": -2.08, "largest_move_of_a_film_atom_Å": 0.1, "it_and_its_neighbours_Å": "W 0.00 0.00 -0.55; Al -0.84 -1.46 -2.57; Al 1.68 0.00 -2.57; Al -0.85 1.46 -2.57; Al -0.02 2.80 -0.05; Al 2.44 1.38 -0.05; Al -2.42 1.42 -0.04; Al 2.44 -1.39 -0.04; Al -2.43 -1.41 -0.04; Al -0.01 -2.81 -0.04"}}, {"site_under_the_outermost_atoms_Å": 2.6, "the_guest_lies": "in the site", "formation_energy_eV": {"rev-vdW-DF2": 1.63, "RPBE": 1.51, "BEEF-vdW": 1.51, "r²SCAN+rVV10": 1.63, "range": "0.12 eV, 8% of their mean size", "signs": "agree"}, "energy_over_that_at_4.9_Å_eV": {"rev-vdW-DF2": -0.42, "RPBE": -0.41, "BEEF-vdW": -0.41, "r²SCAN+rVV10": -0.43, "range": "0.02 eV, 5% of their mean size", "signs": "agree"}, "in_rev-vdW-DF2": {"move_off_the_site_Å": 0.22, "height_over_the_clean_face's_outermost_atoms_Å": -2.81, "nearest_neighbours_Å": {"Al": [2.7, 2.7, 2.7, 2.83, 2.84, 2.84, 2.84, 2.85, 2.85, 3.12, 3.13, 3.14]}, "bader_charge_e": -2.14, "largest_move_of_a_film_atom_Å": 0.15, "it_and_its_neighbours_Å": "W 0.00 0.00 -2.81; Al -0.83 -1.43 -4.94; Al 1.66 0.01 -4.94; Al -0.82 1.44 -4.94; Al -2.45 1.40 -2.54; Al 2.44 -1.42 -2.53; Al -2.46 -1.38 -2.54; Al 0.03 -2.82 -2.54; Al 0.03 2.84 -2.54; Al 2.44 1.44 -2.54; Al -1.59 0.00 -0.13; Al 0.80 -1.37 -0.12; Al 0.80 1.39 -0.12"}}, {"site_under_the_outermost_atoms_Å": 4.9, "the_guest_lies": "in the site", "formation_energy_eV": {"rev-vdW-DF2": 2.05, "RPBE": 1.92, "BEEF-vdW": 1.91, "r²SCAN+rVV10": 2.06, "range": "0.15 eV, 8% of their mean size", "signs": "agree"}, "in_rev-vdW-DF2": {"move_off_the_site_Å": 0.03, "height_over_the_clean_face's_outermost_atoms_Å": -4.95, "nearest_neighbours_Å": {"Al": [2.84, 2.84, 2.85, 2.85, 2.85, 2.85, 2.85, 2.85, 2.85, 2.85, 2.85, 2.85]}, "bader_charge_e": -1.98, "largest_move_of_a_film_atom_Å": 0.1, "it_and_its_neighbours_Å": "W 0.00 0.00 -4.95; Al 0.00 2.84 -4.95; Al 2.46 1.42 -4.95; Al 0.82 -1.41 -2.61; Al -1.63 0.00 -2.61; Al 0.00 -2.85 -4.96; Al -2.47 -1.42 -4.96; Al -2.47 1.42 -4.95; Al 2.46 -1.43 -4.95; Al -0.83 1.43 -7.28; Al 1.65 0.00 -7.28; Al -0.82 -1.43 -7.28; Al 0.81 1.41 -2.61"}}], "run_times": ["rev-vdW-DF2 single points on a crystal at several volumes in VASP, 3 runs (1 to 4 atoms): 396 to 442 s each on 16 vCPUs (AMD EPYC).", "RPBE single points on a crystal at several volumes in VASP, 3 runs (1 to 4 atoms): 21 to 56 s each on 16 vCPUs (AMD EPYC).", "BEEF-vdW single points on a crystal at several volumes in VASP, 3 runs (1 to 4 atoms): 228 to 589 s each on 16 vCPUs (AMD EPYC, Intel Xeon).", "r²SCAN+rVV10 single points on a crystal at several volumes in VASP, 3 runs (1 to 4 atoms): 94 to 231 s each on 16 vCPUs (AMD EPYC).", "a search with the learned potential PET-MAD, 4 runs (72 atoms): 64 to 73 s each on 16 vCPUs (AMD EPYC).", "rev-vdW-DF2 relaxation of a slab in VASP, with the learned potential PET-MAD choosing the steps, 5 runs (72 atoms): 300 to 525 s each on 16 vCPUs (AMD EPYC).", "rev-vdW-DF2 single point on a slab in VASP, with Bader's charges by critic2, 4 runs (72 atoms): 501 to 1,017 s each on 16 vCPUs (AMD EPYC).", "RPBE, BEEF-vdW and r²SCAN+rVV10 single points on a slab in VASP, 4 runs (72 atoms): 2,551 to 3,441 s each on 16 vCPUs (AMD EPYC, Intel Xeon).", "rev-vdW-DF2 test for spin in VASP, 4 runs (72 atoms): 769 to 3,244 s each on 16 vCPUs (AMD EPYC, Intel Xeon)."]}